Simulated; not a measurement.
{"formula": "HfCrSi", "space_group": "Pnma", "property": "relaxed structure and formation energy", "method": {"name": "r²SCAN", "program": "dft", "known_error": "On magnetic metals in our tests, it missed measured formation enthalpies by 0.08 eV per atom and volumes by 2% on average. Its competing phases and elements may have used any of our builds."}, "notes": ["A learned potential took the relaxation's first steps, and DFT finished it. No distortion of lower symmetry was looked for, except any that an order of spins or orbitals brings, so the crystal may be unstable against one.", "In our tests the cohesive energies of 22 transition metals missed by 0.4 eV per atom on average, and a compound carries its elements' errors in proportion.", "The states at the Fermi level are averaged over about 0.1 eV.", "The formation energy is relative to hcp Hf, antiferromagnetic bcc Cr and diamond Si.", "r²SCAN puts the magnetic metals Cr, Fe and Co too low in energy beside many of their compounds, so one that has been made can seem unstable, most of all where that element is among its competing phases. In our tests, the formation energies of CoSb, Co₂P, Zr₂Co, HfCo₂, FeGe, FeSi and Cr₃Si lay about 0.1 to 0.2 eV per atom above measured ones, but those of Pt's alloys with Cr or Fe (CrPt₃, FePt, FePt₃ and Fe₃Pt) lay about as far below.", "r²SCAN can give a metal moments that are too large, or that the real one lacks, and can choose the wrong order.", "r²SCAN's large moments on Cr made several metals' volumes over 5% too large in our tests."], "values": {"formation_energy_eV_per_atom": -0.598, "energy_above_hull_meV_per_atom": 11, "cohesive_energy_eV_per_atom": 5.44, "band_gap_eV": 0.0, "states_at_fermi_level_per_eV_per_atom": 0.53, "unenhanced_sommerfeld_coefficient_mJ_per_K2_per_mol_of_atoms": 1.24, "density_g_per_cm3": 9.04, "volume_Å3_per_atom": 15.83, "magnetic_order": "antiferromagnetic", "kind_of_order_is_decided_in_this_method": true, "net_moment_μB_per_formula_unit": 0.0, "formation_energy_with_spin_orbit_eV_per_atom": -0.6, "band_gap_with_spin_orbit_eV": 0.0, "states_at_fermi_level_with_spin_orbit_per_eV_per_atom": 0.53, "dimensions_of_bonding": 3, "is_polar": false, "nearest_neighbours_Å": {"Cr–Si": 2.48, "Hf–Si": 2.69}, "neighbours": {"Hf": "5 Si (2 at 2.69, 2 at 2.73 and 1 at 2.84 Å), 6 Cr at 3.00 to 3.22 Å and 6 Hf (2 at 3.27, 2 at 3.55 and 2 at 3.65 Å)", "Cr": "4 Si (2 at 2.48, 1 at 2.52 and 1 at 2.55 Å), 2 Cr at 2.69 Å and 6 Hf at 3.00 to 3.22 Å", "Si": "4 Cr (2 at 2.48, 1 at 2.52 and 1 at 2.55 Å) and 5 Hf (2 at 2.69, 2 at 2.73 and 1 at 2.84 Å)"}, "shortest_distances_of_other_pairs_Å": {"Si–Si": 3.65}, "lowest_mixture_of_other_formulas": [{"formula": "HfSi", "space_group": "Pnma", "share_of_atoms": 0.667, "formation_energy_eV_per_atom": -0.857, "structure_is_from": "the Materials Project"}, {"formula": "Cr", "share_of_atoms": 0.333}], "energy_above_that_mixture_meV_per_atom": -27}, "structure": {"cell": {"a": 6.634, "b": 3.645, "c": 7.854}, "sites": [["Hf", "4c", 0.034, 0.25, 0.1701], ["Cr", "4c", 0.1316, 0.25, 0.5587], ["Si", "4c", 0.2624, 0.25, 0.8638]], "relaxed_in": "r²SCAN", "before_relaxation": {"source": "a calculated one from the Materials Project", "space_group": "Pnma", "cell": {"a": 6.73, "b": 3.457, "c": 7.856}, "sites": [["Hf", "4c", 0.0415, 0.25, 0.1702], ["Cr", "4c", 0.1263, 0.25, 0.5615], ["Si", "4c", 0.2612, 0.25, 0.8683]]}}, "notes_on_the_results": {"notes": ["The values with spin–orbit coupling rest on a further run, with no atom moved and the spins started along c. All the others leave it out. The coupling's change in the states at the Fermi level is only rough, above all near a band's edge, since its tetrahedra aren't corrected for the bands' curvature.", "The hull is built from a list of measured and predicted phases of these elements, in the same method. Most of those were relaxed by a learned potential and then loosely by DFT, which in a few left the potential's cell as it was. Where a further search of such a phase's structure and magnetic order ended lower and lowers the hull, that result counts.", "The crystal lies 11 meV per atom above another structure of this formula, one built by analogy with a form of HfVSi, in space group P4/nmm. That structure has a formation energy of −0.609 eV per atom and 16.0 Å³ per atom, and is listed with 6 atoms in its primitive cell."]}, "run_times": {"relaxation_and_ground_state": ["r²SCAN single point, 4 runs (12 atoms): from 15 s (256 k-points, light settings) to 5.8 min (60 k-points, spin-polarised) on 4 vCPUs (AMD EPYC), summing to 6.6 min.", "r²SCAN single point, 28 runs: from 12 s (12 atoms, 216 k-points, spin-polarised, light settings) to 4.3 min (12 atoms, 270 k-points, spin-polarised, light settings) on 16 vCPUs, summing to 32 min.", "r²SCAN relaxation, 7 runs (12 atoms): from 43 s (216 k-points, 6 steps) to 3.7 min (192 k-points, spin-polarised, 8 steps) on 16 vCPUs (AMD EPYC), summing to 14 min.", "r²SCAN single point with band energies (12 atoms, 480 k-points, bands at 226 k-points, spin-polarised): 1.7 min on 16 vCPUs (AMD EPYC).", "r²SCAN single point with density of states (12 atoms, 108 k-points, 864-point k-mesh for the density of states, spin-polarised): 52 s on 16 vCPUs (AMD EPYC).", "r²SCAN+SOC single point with density of states (12 atoms, 108 k-points, 864-point k-mesh for the density of states): 6.5 min on 16 vCPUs (AMD EPYC).", "Together these used 15 vCPU-hours."]}}